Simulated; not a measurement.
{"formula": "CsHTe", "space_group": "Amm2", "property": "spin–orbit splittings at the band edges", "method": {"name": "r²SCAN with spin–orbit coupling", "program": "dft", "known_error": "In our tests on 11 semiconductors with no atom heavier than tellurium, r²SCAN's split-off energies were typically 5% under the measured ones (in Carrier and Wei, arXiv:cond-mat/0403409), while its gaps are usually too narrow, and its spin splittings have had only one test against measurement (Sakano et al., arXiv:1205.3005)."}, "notes": ["The bands, and so the gap, were made self-consistent with spin–orbit coupling, with no atom moved.", "Coordinates of k are in the reciprocal axes of the conventional cell.", "The remaining notes are on the crystal's structure and ground state.", "Without spin–orbit coupling, a narrow gap in r²SCAN+rVV10 of a compound of Sb, Te, Hg or Tl can be too wide as well as too narrow.", "With spin–orbit coupling a gap in r²SCAN+rVV10 is usually too narrow, so it needn't be nearer the real one than the gap without."], "values": {"r²SCAN_gap_without_the_coupling_eV": 0.78, "r²SCAN_gap_with_the_coupling_eV": 0.67, "valence_top_at": "Γ", "conduction_bottom_at": "near k = (0.5, 0.33, 0)", "valence_spin_splitting_meV": 0, "valence_spin_splitting_coefficient_α_eV_Å": "under 0.05", "conduction_spin_splitting_meV": 2}, "structure": {"cell": {"a": 6.466, "b": 6.083, "c": 10.614}, "sites": [["Cs", "2a", 0, 0, 0], ["Cs", "2b", 0.5, 0, 0.3346], ["H", "4d", 0, 0.0618, 0.3034], ["Te", "4c", 0.2826, 0, 0.6673]], "relaxed_in": "r²SCAN+rVV10", "starting_structure": "a calculated one from the Alexandria database"}, "ground_state": {"method": "r²SCAN+rVV10", "program": "dft", "energy_above_hull_meV_per_atom": 12, "magnetic_order": "none"}, "notes_on_the_results": {"notes": ["Without the coupling, neither edge is a threefold level that lies clear of the other bands, so no split-off energy is given.", "Spins at the valence edge: the band's two branches lie within 1 meV of each other. Near Γ they have no splitting that is linear in k, or one with a coefficient under 0.05 eV Å. The fit gives about 0.005, which is too small to be resolved here.", "Spins at the conduction edge: the band's two branches lie 2.0 meV apart. The edge is a valley away from the k-points at which time reversal makes them meet, so it has no linear coefficient. Of such points the band comes nearest to the edge at the zone-boundary point k = (0.5, 0.5, 0.5), 18 meV higher, near which its branches part by 2αk, with α of 0.17 eV Å along [1 0 0] and next to nothing across it."]}, "run_times": {"this_property": ["r²SCAN single point, 2 runs (6 atoms): 5 s (48 k-points) and 8 s (180 k-points) on 4 vCPUs (AMD EPYC).", "r²SCAN single point with band energies, 3 runs (6 atoms, 5×5×5 k-mesh): from 10 s (bands at 40 k-points) to 13 s (bands at 64 k-points) on 4 vCPUs (AMD EPYC), summing to 36 s.", "r²SCAN+SOC single point with band energies (6 atoms, 72 k-points, with a search for the band edges over many further k-points): 16 s on 16 vCPUs (Intel Xeon).", "Together these used 7.5 vCPU-minutes."]}}